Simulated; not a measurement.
{"subject": "A step of wet etching: the Si–N bond of Si(NH₂)₂(OH)–NHSiH₃, attacked in water by HF with acetic acid, with 3 further water molecules", "context": "The cluster is a free molecule that stands for one site of silicon nitride, with no lattice to hold it. The etchant is met in HF diluted with acetic acid. Clusters and etchants are crossed systematically, so this needn't be a workable etch, and one step's rate isn't a film's etch rate.", "cluster_smiles": "N[Si:1](N)(O)[NH:2][SiH3]", "etchant_smiles": "[FH:3].CC(O)=O", "numbered_atoms": "1 is the centre, 2 leaves it, and 3 or an atom like it attacks. Protons on N, O, S and halogens are free to move, so the names are of the starting forms.", "total_charge": 0, "method": {"search": "A learned potential (OrbMol-v2), with a correction for the solvent that we fitted to DFT, searched at random for the complexes, intermediates and saddles, with protons passing directly or by way of the other molecules. It kept only paths on which the named etchant breaks the named bond, though a water may bind the centre too, and which leave the cluster's other bonds whole. So an attack by another of the molecules, on another bond or on a capping group may be faster. Most of that search ran on a quicker network that we taught to copy the potential, which then refined the lowest. All structures are closed shells, so no path by way of radicals, or of the solid's own electrons and holes, was searched.", "structures_and_vibrations": "B3LYP-D4 in PySCF, in a C-PCM continuum of water with SMD's radii (but at least 2 Å for metals), then converged the lowest candidates, followed each saddle downhill to both its ends by relaxations in short steps, and gave the vibrations, by differences of its forces. Its basis is def2-SVP on H to F, and def2-TZVP on heavier atoms without the main groups' f functions, with diffuse functions on N, chalcogens and halogens. Every structure, vibration and energy here is from DFT or beyond. ", "energies": "Final energies are single points by PySCF, in the def2-TZVPD basis with density fitting, in SMD's continuum of water at 25 °C, with SMD18's radii for Br and I and at least 2 Å for each metal. Elements past Kr have def2's scalar-relativistic core potentials, and there is no other relativity, no spin–orbit coupling and no counterpoise correction. The second continuum is C-PCM, with 1.2 times the van der Waals radii (1.32 Å for H, and at least 2.4 Å for metals) and no surface tensions. The values in a vacuum are on the same structures. There most ions with two or more negative charges don't bind their last electrons, which only the basis holds in. CCSD(T) is a composite estimate of its basis limit in a vacuum, with ωB97M-V's solvation energy added: Hartree–Fock in quadruple zeta, MP2's correlation extrapolated from triple and quadruple zeta (both by PySCF), and Psi4's DLPNO-CCSD(T) less its local MP2 in triple zeta, with its normal cut-offs, but for a tight one on pairs and looser ones on triples. The bases are jun-cc-pV(n+d)Z for H, B to F and Al to Cl, cc-pwCVnZ for the d block, and aug-cc-pwCVnZ less its highest diffuse shell for the heavier p block, with core potentials from Cu on. The d block's outer cores and the heavier p block's d shells are correlated, and other cores are frozen. On 14 small reactions of ours, the local approximation was 0.014 eV (0.6% of their mean size) from canonical CCSD(T) on average, and at most 0.04 eV (3%), and bound every complex a little too weakly.", "charges_and_bond_orders": "Charges, Wiberg's bond orders (both in intrinsic atomic orbitals) and frontier levels are ωB97M-V's in SMD. Atoms are numbered by their lines in that point's own structure, and angles are in degrees.", "free_energies": "A free energy adds to each method's energy the zero-point and thermal terms of a rigid rotor and harmonic oscillator, with Grimme's free-rotor entropy for soft modes, at 1 mol/L. Each state is the lowest arrangement that was found for it, with no symmetry number or entropy of conformers, so values are for one bond. Changes of conformer and of hydrogen bonds, the moves of protons away from an intermediate's centre or within the reactants' and products' complexes, and a metal's uptake of water are all taken to be fast.", "barriers_and_rates": "The barrier is the largest rise in free energy along the path, from the separate reactants, their complex, or any intermediate that is reached before that rise's top. B3LYP-D4, with estimated thermal terms, judges which minima off the path are so reached. But where such a minimum seemed deep enough to raise the barrier, and its way in lay within about 30 kJ/mol of that top, ωB97M-V at 25 °C settles it for all methods. Every method's barrier is along the path that is lowest by ωB97M-V, which needn't be its own lowest. Rates are Eyring's, with no tunnelling or recrossing. The continuum is that of pure water at 25 °C at every temperature, which is a rough stand-in for a hot or concentrated bath, and its own entropy is counted in the energy. Bringing molecules together costs a gas's entropy here, so a barrier from the separate reactants probably grows too fast with temperature, by roughly 15 kJ/mol in 100 K, and these rates give no reliable activation energy."}, "known_errors": "These calculations missed their check against measurements, in every method. On 31 measured rates of molecules in water, ωB97M-V's barriers are 13 kJ/mol (17%) off on average, which is over a hundredfold in rate. It orders 49 of 53 clearly different pairs of molecules' rates rightly, but its differences are about as far off as the measured ones are large. Against 19 etch rates of Si, Ge and their compounds, each taken as one site's barrier, it's 27 kJ/mol (30%) off, and orders only 16 of 21 clear pairs rightly, so it doesn't predict selectivities. Its 22 activation energies are 30 kJ/mol (51%) too low on average. No molecule tested an oxidation, fluoride's attack on Si, or any bond of Si or Ge but Si–O, and nothing tested HfO₂, ZrO₂, a low-k film or any III–V compound but AlN. For Si–N bonds, ωB97M-V's barriers are 38 kJ/mol (40%) too low on average against six etch rates of silicon nitride, and they wrongly make it faster than silica in dilute HF. In our own tests, three new searches in place of the one, with an earlier and less thorough way of following them up, moved 102 barriers by 4 kJ/mol (6%) on average, 13 of them by over 10, and by at most 26. Converging and vibrating the structures again in a triple-zeta basis on every atom moved 21 smaller cases' barriers by 1.2 kJ/mol (1.4%) on average, and by at most 4. The forces leave out the grid's response. Adding it, on a finer grid, moved 34 structures' free energies by 0.3 kJ/mol on average (0.4% of a typical barrier), and by at most 3.", "separate_reactants": {"about": "The zero of every level is the cluster alone at 1 mol/L, and the etchant together with its waters at 1 mol/L, each in the continuum. That leaves out the coming together of C₂H₄O₂ and HF from a dilute bath, whose free energy is +5 kJ/mol by ωB97M-V at 1 mol/L, from three waters round each.", "cluster": {"centre": "Si2", "centre's_charge": 1.8, "centre's_neighbours": [{"atoms": "Si2–N5", "group": "NH(Si), which leaves", "length_ang": 1.723, "bond_order": 0.75, "charge": -1.21, "hydrogen_bonds_accepted": 0}, {"atoms": "Si2–N1", "group": "NH₂", "length_ang": 1.705, "bond_order": 0.84, "charge": -1.05, "hydrogen_bonds_accepted": 0, "angle_from_the_leaving_atom": 107}, {"atoms": "Si2–N3", "group": "NH₂", "length_ang": 1.713, "bond_order": 0.81, "charge": -1.06, "hydrogen_bonds_accepted": 0, "angle_from_the_leaving_atom": 121}, {"atoms": "Si2–O4", "group": "OH", "length_ang": 1.667, "bond_order": 0.7, "charge": -0.92, "hydrogen_bonds_accepted": 0, "angle_from_the_leaving_atom": 100}], "highest_filled_eV": -9.376, "lowest_empty_eV": 0.776}, "etchant_with_its_waters": {"molecules": "C₂H₄O₂ + HF + 3 H₂O", "highest_filled_eV": -10.749}}, "mechanism": "associative: the centre takes a new group, and the bond breaks afterwards", "lowest_path_found": [{"point": "the reactants' complex", "molecules": "Si₂H₁₀N₃O⁺ + C₂H₄O₂ + F⁻ + 3 H₂O", "free_energy_at_25_C_kJ_per_mol": {"ωB97M-V": -19.8, "PBE0-D3(BJ)": -25.0, "r²SCAN-D4": -24.2, "LC-ωPBE-D3(BJ)": -25.2, "ωB97M-V in C-PCM": -12.1}, "energy_without_thermal_terms_by_ωB97M-V_kJ_per_mol": -82.6, "centre": "Si2", "centre's_charge": 1.83, "centre's_neighbours": [{"atoms": "Si2–N5", "group": "NH(Si), which leaves", "length_ang": 1.7, "bond_order": 0.81, "charge": -1.2, "hydrogen_bonds_accepted": 0}, {"atoms": "Si2–N1", "group": "NH₂", "length_ang": 1.691, "bond_order": 0.87, "charge": -1.05, "hydrogen_bonds_accepted": 0, "angle_from_the_leaving_atom": 110}, {"atoms": "Si2–N3", "group": "NH₃", "length_ang": 1.826, "bond_order": 0.56, "charge": -0.81, "hydrogen_bonds_accepted": 0, "angle_from_the_leaving_atom": 109}, {"atoms": "Si2–O4", "group": "OH", "length_ang": 1.623, "bond_order": 0.8, "charge": -0.94, "hydrogen_bonds_accepted": 0, "angle_from_the_leaving_atom": 111}]}, {"point": "saddle 1", "what": "Between the two ends of its descents, Si2–F7 forms.", "unstable_mode_per_cm": "123i", "that_mode_mostly_changes": ["Si2–F7"], "free_energy_at_25_C_kJ_per_mol": {"ωB97M-V": -3.5, "PBE0-D3(BJ)": 1.0, "r²SCAN-D4": -5.3, "LC-ωPBE-D3(BJ)": -3.7, "ωB97M-V in C-PCM": 7.5}, "energy_without_thermal_terms_by_ωB97M-V_kJ_per_mol": -71.4, "centre": "Si2", "centre's_charge": 1.8, "centre's_neighbours": [{"atoms": "Si2–N5", "group": "NH(Si), which leaves", "length_ang": 1.71, "bond_order": 0.79, "charge": -1.19, "hydrogen_bonds_accepted": 0}, {"atoms": "Si2–N1", "group": "NH₃", "length_ang": 1.852, "bond_order": 0.53, "charge": -0.78, "hydrogen_bonds_accepted": 0, "angle_from_the_leaving_atom": 111}, {"atoms": "Si2–N3", "group": "NH₂", "length_ang": 1.694, "bond_order": 0.86, "charge": -1.04, "hydrogen_bonds_accepted": 0, "angle_from_the_leaving_atom": 126}, {"atoms": "Si2–O4", "group": "OH", "length_ang": 1.661, "bond_order": 0.72, "charge": -0.94, "hydrogen_bonds_accepted": 0, "angle_from_the_leaving_atom": 103}, {"atoms": "Si2–F7", "group": "F", "length_ang": 2.331, "bond_order": 0.16, "charge": -0.66, "hydrogen_bonds_accepted": 2, "angle_from_the_leaving_atom": 81}]}, {"point": "intermediate 1", "what": "an adduct", "molecules": "Si₂H₁₀N₃OF + C₂H₄O₂ + 3 H₂O", "free_energy_at_25_C_kJ_per_mol": {"ωB97M-V": -54.0, "PBE0-D3(BJ)": -53.5, "r²SCAN-D4": -61.3, "LC-ωPBE-D3(BJ)": -54.1, "ωB97M-V in C-PCM": -46.0}, "energy_without_thermal_terms_by_ωB97M-V_kJ_per_mol": -131.8, "centre": "Si2", "centre's_charge": 1.81, "centre's_neighbours": [{"atoms": "Si2–N5", "group": "NH(Si), which leaves", "length_ang": 1.729, "bond_order": 0.77, "charge": -1.18, "hydrogen_bonds_accepted": 0}, {"atoms": "Si2–N1", "group": "NH₂", "length_ang": 1.775, "bond_order": 0.68, "charge": -0.97, "hydrogen_bonds_accepted": 1, "angle_from_the_leaving_atom": 122}, {"atoms": "Si2–N3", "group": "NH₃", "length_ang": 1.973, "bond_order": 0.43, "charge": -0.77, "hydrogen_bonds_accepted": 0, "angle_from_the_leaving_atom": 92}, {"atoms": "Si2–O4", "group": "OH", "length_ang": 1.661, "bond_order": 0.74, "charge": -0.94, "hydrogen_bonds_accepted": 0, "angle_from_the_leaving_atom": 122}, {"atoms": "Si2–F7", "group": "F", "length_ang": 1.745, "bond_order": 0.45, "charge": -0.61, "hydrogen_bonds_accepted": 1, "angle_from_the_leaving_atom": 90}]}, {"point": "saddle 2", "what": "Between the two ends of its descents, H24 moves from O11 to N3.", "unstable_mode_per_cm": "769i", "that_mode_mostly_changes": ["N3–H24", "O11–H24"], "free_energy_at_25_C_kJ_per_mol": {"ωB97M-V": -56.8, "PBE0-D3(BJ)": -59.4, "r²SCAN-D4": -66.5, "LC-ωPBE-D3(BJ)": -61.0, "ωB97M-V in C-PCM": -45.1}, "energy_without_thermal_terms_by_ωB97M-V_kJ_per_mol": -128.4, "note": "By ωB97M-V, with the thermal terms, it lies under a neighbouring minimum, and so is no barrier from that side.", "centre": "Si2", "centre's_charge": 1.82, "centre's_neighbours": [{"atoms": "Si2–N5", "group": "NH(Si), which leaves", "length_ang": 1.725, "bond_order": 0.78, "charge": -1.18, "hydrogen_bonds_accepted": 0}, {"atoms": "Si2–N1", "group": "NH₃", "length_ang": 1.951, "bond_order": 0.45, "charge": -0.78, "hydrogen_bonds_accepted": 0, "angle_from_the_leaving_atom": 91}, {"atoms": "Si2–N3", "group": "NH₂", "length_ang": 1.789, "bond_order": 0.64, "charge": -0.92, "hydrogen_bonds_accepted": 1, "angle_from_the_leaving_atom": 119}, {"atoms": "Si2–O4", "group": "OH", "length_ang": 1.684, "bond_order": 0.69, "charge": -0.88, "hydrogen_bonds_accepted": 1, "angle_from_the_leaving_atom": 123}, {"atoms": "Si2–F7", "group": "F", "length_ang": 1.72, "bond_order": 0.48, "charge": -0.64, "hydrogen_bonds_accepted": 0, "angle_from_the_leaving_atom": 91}], "other_changing_bonds": [{"atoms": "N3–H24", "length_ang": 1.365, "bond_order": 0.36}, {"atoms": "O11–H24", "length_ang": 1.163, "bond_order": 0.48}]}, {"point": "intermediate 2", "what": "an adduct", "molecules": "Si₂H₁₁N₃OF⁺ + C₂H₃O₂⁻ + 3 H₂O", "free_energy_at_25_C_kJ_per_mol": {"ωB97M-V": -63.8, "PBE0-D3(BJ)": -64.4, "r²SCAN-D4": -71.3, "LC-ωPBE-D3(BJ)": -65.9, "ωB97M-V in C-PCM": -49.2}, "energy_without_thermal_terms_by_ωB97M-V_kJ_per_mol": -148.4, "centre": "Si2", "centre's_charge": 1.83, "centre's_neighbours": [{"atoms": "Si2–N5", "group": "NH(Si), which leaves", "length_ang": 1.713, "bond_order": 0.81, "charge": -1.18, "hydrogen_bonds_accepted": 0}, {"atoms": "Si2–N1", "group": "NH₃", "length_ang": 1.952, "bond_order": 0.46, "charge": -0.78, "hydrogen_bonds_accepted": 0, "angle_from_the_leaving_atom": 92}, {"atoms": "Si2–N3", "group": "NH₃", "length_ang": 1.861, "bond_order": 0.53, "charge": -0.8, "hydrogen_bonds_accepted": 0, "angle_from_the_leaving_atom": 118}, {"atoms": "Si2–O4", "group": "OH", "length_ang": 1.644, "bond_order": 0.78, "charge": -0.93, "hydrogen_bonds_accepted": 0, "angle_from_the_leaving_atom": 128}, {"atoms": "Si2–F7", "group": "F", "length_ang": 1.724, "bond_order": 0.47, "charge": -0.61, "hydrogen_bonds_accepted": 1, "angle_from_the_leaving_atom": 91}]}, {"point": "saddle 3", "what": "Between the two ends of its descents, Si2–O14 forms.", "unstable_mode_per_cm": "58i", "that_mode_mostly_changes": ["Si2–O14"], "free_energy_at_25_C_kJ_per_mol": {"ωB97M-V": -42.5, "PBE0-D3(BJ)": -38.5, "r²SCAN-D4": -49.0, "LC-ωPBE-D3(BJ)": -42.3, "ωB97M-V in C-PCM": -31.7}, "energy_without_thermal_terms_by_ωB97M-V_kJ_per_mol": -125.1, "centre": "Si2", "centre's_charge": 1.84, "centre's_neighbours": [{"atoms": "Si2–N5", "group": "NH(Si), which leaves", "length_ang": 1.726, "bond_order": 0.73, "charge": -1.21, "hydrogen_bonds_accepted": 0}, {"atoms": "Si2–N1", "group": "NH₃", "length_ang": 1.934, "bond_order": 0.47, "charge": -0.75, "hydrogen_bonds_accepted": 0, "angle_from_the_leaving_atom": 99}, {"atoms": "Si2–N3", "group": "NH₃", "length_ang": 1.927, "bond_order": 0.49, "charge": -0.76, "hydrogen_bonds_accepted": 0, "angle_from_the_leaving_atom": 101}, {"atoms": "Si2–O4", "group": "OH", "length_ang": 1.67, "bond_order": 0.7, "charge": -0.9, "hydrogen_bonds_accepted": 1, "angle_from_the_leaving_atom": 103}, {"atoms": "Si2–F7", "group": "F", "length_ang": 1.666, "bond_order": 0.55, "charge": -0.61, "hydrogen_bonds_accepted": 0, "angle_from_the_leaving_atom": 102}, {"atoms": "Si2–O14", "group": "OH₂", "length_ang": 2.72, "bond_order": 0.11, "charge": -0.81, "hydrogen_bonds_accepted": 0, "angle_from_the_leaving_atom": 177}]}, {"point": "intermediate 3", "what": "an adduct", "molecules": "Si₂H₁₃N₃O₂F⁺ + C₂H₃O₂⁻ + 2 H₂O", "free_energy_at_25_C_kJ_per_mol": {"ωB97M-V": -62.0, "PBE0-D3(BJ)": -58.3, "r²SCAN-D4": -69.2, "LC-ωPBE-D3(BJ)": -65.9, "ωB97M-V in C-PCM": -51.2}, "energy_without_thermal_terms_by_ωB97M-V_kJ_per_mol": -144.7, "centre": "Si2", "centre's_charge": 1.81, "centre's_neighbours": [{"atoms": "Si2–N5", "group": "NH(Si), which leaves", "length_ang": 1.767, "bond_order": 0.67, "charge": -1.2, "hydrogen_bonds_accepted": 0}, {"atoms": "Si2–N1", "group": "NH₃", "length_ang": 1.948, "bond_order": 0.45, "charge": -0.75, "hydrogen_bonds_accepted": 0, "angle_from_the_leaving_atom": 94}, {"atoms": "Si2–N3", "group": "NH₃", "length_ang": 1.965, "bond_order": 0.45, "charge": -0.75, "hydrogen_bonds_accepted": 0, "angle_from_the_leaving_atom": 94}, {"atoms": "Si2–O4", "group": "OH", "length_ang": 1.707, "bond_order": 0.61, "charge": -0.91, "hydrogen_bonds_accepted": 1, "angle_from_the_leaving_atom": 95}, {"atoms": "Si2–F7", "group": "F", "length_ang": 1.702, "bond_order": 0.51, "charge": -0.64, "hydrogen_bonds_accepted": 0, "angle_from_the_leaving_atom": 94}, {"atoms": "Si2–O14", "group": "OH₂", "length_ang": 1.93, "bond_order": 0.39, "charge": -0.71, "hydrogen_bonds_accepted": 0, "angle_from_the_leaving_atom": 177}]}, {"point": "saddle 4", "what": "Between the two ends of its descents, H33 moves from O14 to O10.", "unstable_mode_per_cm": "688i", "that_mode_mostly_changes": ["O14–H33", "O10–H33"], "free_energy_at_25_C_kJ_per_mol": {"ωB97M-V": -67.5, "PBE0-D3(BJ)": -65.7, "r²SCAN-D4": -76.3, "LC-ωPBE-D3(BJ)": -72.0, "ωB97M-V in C-PCM": -58.3}, "energy_without_thermal_terms_by_ωB97M-V_kJ_per_mol": -142.2, "note": "By ωB97M-V, with the thermal terms, it lies under a neighbouring minimum, and so is no barrier from that side.", "centre": "Si2", "centre's_charge": 1.8, "centre's_neighbours": [{"atoms": "Si2–N5", "group": "NH(Si), which leaves", "length_ang": 1.781, "bond_order": 0.66, "charge": -1.19, "hydrogen_bonds_accepted": 0}, {"atoms": "Si2–N1", "group": "NH₃", "length_ang": 1.965, "bond_order": 0.44, "charge": -0.75, "hydrogen_bonds_accepted": 0, "angle_from_the_leaving_atom": 93}, {"atoms": "Si2–N3", "group": "NH₃", "length_ang": 1.966, "bond_order": 0.44, "charge": -0.75, "hydrogen_bonds_accepted": 0, "angle_from_the_leaving_atom": 93}, {"atoms": "Si2–O4", "group": "OH", "length_ang": 1.72, "bond_order": 0.6, "charge": -0.9, "hydrogen_bonds_accepted": 1, "angle_from_the_leaving_atom": 92}, {"atoms": "Si2–F7", "group": "F", "length_ang": 1.715, "bond_order": 0.49, "charge": -0.65, "hydrogen_bonds_accepted": 0, "angle_from_the_leaving_atom": 93}, {"atoms": "Si2–O14", "group": "OH₂", "length_ang": 1.859, "bond_order": 0.46, "charge": -0.78, "hydrogen_bonds_accepted": 0, "angle_from_the_leaving_atom": 179}], "other_changing_bonds": [{"atoms": "O10–H33", "length_ang": 1.219, "bond_order": 0.41}, {"atoms": "O14–H33", "length_ang": 1.201, "bond_order": 0.42}]}, {"point": "intermediate 4", "what": "an adduct", "molecules": "Si₂H₁₂N₃O₂F + C₂H₄O₂ + 2 H₂O", "free_energy_at_25_C_kJ_per_mol": {"ωB97M-V": -72.3, "PBE0-D3(BJ)": -67.0, "r²SCAN-D4": -77.4, "LC-ωPBE-D3(BJ)": -74.9, "ωB97M-V in C-PCM": -67.5}, "energy_without_thermal_terms_by_ωB97M-V_kJ_per_mol": -149.6, "centre": "Si2", "centre's_charge": 1.8, "centre's_neighbours": [{"atoms": "Si2–N5", "group": "NH(Si), which leaves", "length_ang": 1.79, "bond_order": 0.65, "charge": -1.19, "hydrogen_bonds_accepted": 0}, {"atoms": "Si2–N1", "group": "NH₃", "length_ang": 1.981, "bond_order": 0.42, "charge": -0.75, "hydrogen_bonds_accepted": 0, "angle_from_the_leaving_atom": 92}, {"atoms": "Si2–N3", "group": "NH₃", "length_ang": 1.978, "bond_order": 0.42, "charge": -0.75, "hydrogen_bonds_accepted": 0, "angle_from_the_leaving_atom": 92}, {"atoms": "Si2–O4", "group": "OH", "length_ang": 1.725, "bond_order": 0.6, "charge": -0.91, "hydrogen_bonds_accepted": 1, "angle_from_the_leaving_atom": 93}, {"atoms": "Si2–F7", "group": "F", "length_ang": 1.734, "bond_order": 0.47, "charge": -0.64, "hydrogen_bonds_accepted": 0, "angle_from_the_leaving_atom": 89}, {"atoms": "Si2–O14", "group": "OH", "length_ang": 1.787, "bond_order": 0.54, "charge": -0.86, "hydrogen_bonds_accepted": 1, "angle_from_the_leaving_atom": 177}], "imaginary_modes_counted_as_real_per_cm": ["21i", "8i"]}, {"point": "saddle 5", "what": "Between the two ends of its descents, H28 moves from O12 to N5 and H34 moves from O10 to O12.", "unstable_mode_per_cm": "832i", "that_mode_mostly_changes": ["N5–H28", "O10–H34", "O12–H34", "O12–H28"], "free_energy_at_25_C_kJ_per_mol": {"ωB97M-V": -46.5, "PBE0-D3(BJ)": -49.3, "r²SCAN-D4": -63.1, "LC-ωPBE-D3(BJ)": -55.1, "ωB97M-V in C-PCM": -32.1}, "energy_without_thermal_terms_by_ωB97M-V_kJ_per_mol": -119.3, "centre": "Si2", "centre's_charge": 1.8, "centre's_neighbours": [{"atoms": "Si2–N5", "group": "NH(Si), which leaves", "length_ang": 1.856, "bond_order": 0.56, "charge": -1.1, "hydrogen_bonds_accepted": 1}, {"atoms": "Si2–N1", "group": "NH₃", "length_ang": 1.985, "bond_order": 0.42, "charge": -0.75, "hydrogen_bonds_accepted": 0, "angle_from_the_leaving_atom": 91}, {"atoms": "Si2–N3", "group": "NH₃", "length_ang": 1.959, "bond_order": 0.44, "charge": -0.75, "hydrogen_bonds_accepted": 0, "angle_from_the_leaving_atom": 93}, {"atoms": "Si2–O4", "group": "OH", "length_ang": 1.736, "bond_order": 0.6, "charge": -0.94, "hydrogen_bonds_accepted": 0, "angle_from_the_leaving_atom": 90}, {"atoms": "Si2–F7", "group": "F", "length_ang": 1.731, "bond_order": 0.49, "charge": -0.65, "hydrogen_bonds_accepted": 0, "angle_from_the_leaving_atom": 179}, {"atoms": "Si2–O14", "group": "OH", "length_ang": 1.746, "bond_order": 0.58, "charge": -0.9, "hydrogen_bonds_accepted": 1, "angle_from_the_leaving_atom": 89}], "other_changing_bonds": [{"atoms": "N5–H28", "length_ang": 1.433, "bond_order": 0.32}, {"atoms": "O10–H34", "length_ang": 1.288, "bond_order": 0.35}, {"atoms": "O12–H28", "length_ang": 1.125, "bond_order": 0.53}, {"atoms": "O12–H34", "length_ang": 1.142, "bond_order": 0.48}]}, {"point": "intermediate 5", "what": "an adduct", "molecules": "Si₂H₁₃N₃O₂F⁺ + C₂H₃O₂⁻ + 2 H₂O", "free_energy_at_25_C_kJ_per_mol": {"ωB97M-V": -89.7, "PBE0-D3(BJ)": -85.3, "r²SCAN-D4": -94.2, "LC-ωPBE-D3(BJ)": -92.9, "ωB97M-V in C-PCM": -78.4}, "energy_without_thermal_terms_by_ωB97M-V_kJ_per_mol": -180.3, "centre": "Si2", "centre's_charge": 1.81, "centre's_neighbours": [{"atoms": "Si2–N5", "group": "NH₂(Si), which leaves", "length_ang": 2.001, "bond_order": 0.43, "charge": -0.94, "hydrogen_bonds_accepted": 0}, {"atoms": "Si2–N1", "group": "NH₃", "length_ang": 1.951, "bond_order": 0.46, "charge": -0.76, "hydrogen_bonds_accepted": 0, "angle_from_the_leaving_atom": 87}, {"atoms": "Si2–N3", "group": "NH₃", "length_ang": 1.954, "bond_order": 0.45, "charge": -0.76, "hydrogen_bonds_accepted": 0, "angle_from_the_leaving_atom": 87}, {"atoms": "Si2–O4", "group": "OH", "length_ang": 1.703, "bond_order": 0.65, "charge": -0.98, "hydrogen_bonds_accepted": 0, "angle_from_the_leaving_atom": 91}, {"atoms": "Si2–F7", "group": "F", "length_ang": 1.715, "bond_order": 0.48, "charge": -0.64, "hydrogen_bonds_accepted": 0, "angle_from_the_leaving_atom": 85}, {"atoms": "Si2–O14", "group": "OH", "length_ang": 1.721, "bond_order": 0.62, "charge": -0.95, "hydrogen_bonds_accepted": 0, "angle_from_the_leaving_atom": 174}]}, {"point": "saddle 6", "what": "Between the two ends of its descents, Si2–N5 breaks.", "unstable_mode_per_cm": "87i", "that_mode_mostly_changes": ["Si2–N5"], "free_energy_at_25_C_kJ_per_mol": {"ωB97M-V": -75.5, "PBE0-D3(BJ)": -67.6, "r²SCAN-D4": -81.4, "LC-ωPBE-D3(BJ)": -71.7, "ωB97M-V in C-PCM": -62.5}, "energy_without_thermal_terms_by_ωB97M-V_kJ_per_mol": -159.1, "centre": "Si2", "centre's_charge": 1.86, "centre's_neighbours": [{"atoms": "Si2–N5", "group": "NH₂(Si), which leaves", "length_ang": 2.683, "bond_order": 0.13, "charge": -1.0, "hydrogen_bonds_accepted": 0}, {"atoms": "Si2–N1", "group": "NH₃", "length_ang": 1.924, "bond_order": 0.48, "charge": -0.76, "hydrogen_bonds_accepted": 0, "angle_from_the_leaving_atom": 84}, {"atoms": "Si2–N3", "group": "NH₃", "length_ang": 1.927, "bond_order": 0.47, "charge": -0.75, "hydrogen_bonds_accepted": 0, "angle_from_the_leaving_atom": 84}, {"atoms": "Si2–O4", "group": "OH", "length_ang": 1.665, "bond_order": 0.7, "charge": -0.96, "hydrogen_bonds_accepted": 0, "angle_from_the_leaving_atom": 174}, {"atoms": "Si2–F7", "group": "F", "length_ang": 1.668, "bond_order": 0.54, "charge": -0.61, "hydrogen_bonds_accepted": 0, "angle_from_the_leaving_atom": 76}, {"atoms": "Si2–O14", "group": "OH", "length_ang": 1.664, "bond_order": 0.72, "charge": -0.95, "hydrogen_bonds_accepted": 0, "angle_from_the_leaving_atom": 79}]}, {"point": "the products' complex", "molecules": "SiH₈N₂O₂F⁺ + C₂H₃O₂⁻ + SiH₅N + 2 H₂O", "free_energy_at_25_C_kJ_per_mol": {"ωB97M-V": -109.3, "PBE0-D3(BJ)": -107.0, "r²SCAN-D4": -118.2, "LC-ωPBE-D3(BJ)": -109.6, "ωB97M-V in C-PCM": -99.0}, "energy_without_thermal_terms_by_ωB97M-V_kJ_per_mol": -185.0, "centre": "Si2", "centre's_charge": 1.9, "centre's_neighbours": [{"atoms": "Si2–N5", "group": "NH₂(Si), which leaves", "length_ang": 3.972, "bond_order": 0, "charge": -1.02, "hydrogen_bonds_accepted": 1}, {"atoms": "Si2–N1", "group": "NH₃", "length_ang": 1.919, "bond_order": 0.49, "charge": -0.78, "hydrogen_bonds_accepted": 0}, {"atoms": "Si2–N3", "group": "NH₃", "length_ang": 1.943, "bond_order": 0.45, "charge": -0.76, "hydrogen_bonds_accepted": 0}, {"atoms": "Si2–O4", "group": "OH", "length_ang": 1.645, "bond_order": 0.75, "charge": -0.94, "hydrogen_bonds_accepted": 0}, {"atoms": "Si2–F7", "group": "F", "length_ang": 1.647, "bond_order": 0.57, "charge": -0.61, "hydrogen_bonds_accepted": 0}, {"atoms": "Si2–O14", "group": "OH", "length_ang": 1.639, "bond_order": 0.77, "charge": -0.95, "hydrogen_bonds_accepted": 0}]}], "another_path": {"mechanism": "associative: the centre takes a new group, and the bond breaks afterwards", "points": ["the reactants' complex", {"point": "saddle 7", "what": "Between the two ends of its descents, Si2–F7 forms.", "unstable_mode_per_cm": "104i", "that_mode_mostly_changes": ["Si2–F7"], "free_energy_at_25_C_kJ_per_mol": {"ωB97M-V": 19.7, "PBE0-D3(BJ)": 13.1, "r²SCAN-D4": 8.8, "LC-ωPBE-D3(BJ)": 12.9, "ωB97M-V in C-PCM": 35.4}, "energy_without_thermal_terms_by_ωB97M-V_kJ_per_mol": -47.5, "centre": "Si2", "centre's_charge": 1.84, "centre's_neighbours": [{"atoms": "Si2–N5", "group": "NH(Si), which leaves", "length_ang": 1.678, "bond_order": 0.89, "charge": -1.17, "hydrogen_bonds_accepted": 0}, {"atoms": "Si2–N1", "group": "NH₃", "length_ang": 1.812, "bond_order": 0.59, "charge": -0.81, "hydrogen_bonds_accepted": 0, "angle_from_the_leaving_atom": 120}, {"atoms": "Si2–N3", "group": "NH₃", "length_ang": 1.816, "bond_order": 0.59, "charge": -0.8, "hydrogen_bonds_accepted": 0, "angle_from_the_leaving_atom": 116}, {"atoms": "Si2–O4", "group": "OH", "length_ang": 1.618, "bond_order": 0.82, "charge": -0.94, "hydrogen_bonds_accepted": 0, "angle_from_the_leaving_atom": 106}, {"atoms": "Si2–F7", "group": "F", "length_ang": 2.523, "bond_order": 0.11, "charge": -0.71, "hydrogen_bonds_accepted": 2, "angle_from_the_leaving_atom": 78}]}, "intermediate 2", "saddle 3", "intermediate 3", "saddle 4", "intermediate 4", "saddle 5", "intermediate 5", "saddle 6", "the products' complex"]}, "other_minima": [{"point": "intermediate 6", "what": "an adduct", "molecules": "Si₂C₂H₁₄N₃O₃⁺ + F⁻ + 3 H₂O", "free_energy_at_25_C_kJ_per_mol": {"ωB97M-V": -34.3, "PBE0-D3(BJ)": -39.4, "r²SCAN-D4": -41.3, "LC-ωPBE-D3(BJ)": -44.2, "ωB97M-V in C-PCM": -24.3}, "energy_without_thermal_terms_by_ωB97M-V_kJ_per_mol": -120.3, "centre": "Si2", "centre's_charge": 1.78, "centre's_neighbours": [{"atoms": "Si2–N5", "group": "NH(Si), which leaves", "length_ang": 1.712, "bond_order": 0.81, "charge": -1.17, "hydrogen_bonds_accepted": 0}, {"atoms": "Si2–N1", "group": "NH₃", "length_ang": 1.926, "bond_order": 0.48, "charge": -0.79, "hydrogen_bonds_accepted": 0, "angle_from_the_leaving_atom": 92}, {"atoms": "Si2–N3", "group": "NH₃", "length_ang": 1.854, "bond_order": 0.54, "charge": -0.8, "hydrogen_bonds_accepted": 0, "angle_from_the_leaving_atom": 117}, {"atoms": "Si2–O4", "group": "OH", "length_ang": 1.649, "bond_order": 0.78, "charge": -0.92, "hydrogen_bonds_accepted": 0, "angle_from_the_leaving_atom": 129}, {"atoms": "Si2–O11", "group": "O(C)", "length_ang": 1.837, "bond_order": 0.47, "charge": -0.65, "hydrogen_bonds_accepted": 0, "angle_from_the_leaving_atom": 88}]}, {"point": "intermediate 7", "what": "an adduct", "molecules": "Si₂C₂H₁₄N₃O₃F + 3 H₂O", "free_energy_at_25_C_kJ_per_mol": {"ωB97M-V": -71.8, "PBE0-D3(BJ)": -64.9, "r²SCAN-D4": -74.5, "LC-ωPBE-D3(BJ)": -72.4, "ωB97M-V in C-PCM": -61.4}, "energy_without_thermal_terms_by_ωB97M-V_kJ_per_mol": -160.2, "centre": "Si2", "centre's_charge": 1.79, "centre's_neighbours": [{"atoms": "Si2–N5", "group": "NH(Si), which leaves", "length_ang": 1.777, "bond_order": 0.66, "charge": -1.2, "hydrogen_bonds_accepted": 0}, {"atoms": "Si2–N1", "group": "NH₃", "length_ang": 1.942, "bond_order": 0.46, "charge": -0.75, "hydrogen_bonds_accepted": 0, "angle_from_the_leaving_atom": 95}, {"atoms": "Si2–N3", "group": "NH₃", "length_ang": 1.971, "bond_order": 0.44, "charge": -0.75, "hydrogen_bonds_accepted": 0, "angle_from_the_leaving_atom": 95}, {"atoms": "Si2–O4", "group": "OH", "length_ang": 1.724, "bond_order": 0.6, "charge": -0.91, "hydrogen_bonds_accepted": 1, "angle_from_the_leaving_atom": 92}, {"atoms": "Si2–F7", "group": "F", "length_ang": 1.705, "bond_order": 0.49, "charge": -0.65, "hydrogen_bonds_accepted": 0, "angle_from_the_leaving_atom": 92}, {"atoms": "Si2–O11", "group": "O(C)", "length_ang": 1.9, "bond_order": 0.43, "charge": -0.63, "hydrogen_bonds_accepted": 0, "angle_from_the_leaving_atom": 176}]}], "ways_into_side_wells": [{"from": "the reactants' complex", "to": "intermediate 6", "point": "saddle 8", "what": "Between the two ends of its descents, Si2–O11 forms and H19 moves from O10 to O4.", "unstable_mode_per_cm": "661i", "that_mode_mostly_changes": ["O4–H19", "O10–H19"], "free_energy_at_25_C_kJ_per_mol": {"ωB97M-V": 8.8, "PBE0-D3(BJ)": -1.1, "r²SCAN-D4": -7.4, "LC-ωPBE-D3(BJ)": -1.1, "ωB97M-V in C-PCM": 24.5}, "energy_without_thermal_terms_by_ωB97M-V_kJ_per_mol": -57.0, "centre": "Si2", "centre's_charge": 1.82, "centre's_neighbours": [{"atoms": "Si2–N5", "group": "NH(Si), which leaves", "length_ang": 1.692, "bond_order": 0.82, "charge": -1.2, "hydrogen_bonds_accepted": 0}, {"atoms": "Si2–N1", "group": "NH₃", "length_ang": 1.83, "bond_order": 0.58, "charge": -0.81, "hydrogen_bonds_accepted": 0, "angle_from_the_leaving_atom": 103}, {"atoms": "Si2–N3", "group": "NH₃", "length_ang": 1.828, "bond_order": 0.56, "charge": -0.81, "hydrogen_bonds_accepted": 0, "angle_from_the_leaving_atom": 111}, {"atoms": "Si2–O4", "group": "O", "length_ang": 1.577, "bond_order": 1.0, "charge": -1.0, "hydrogen_bonds_accepted": 1, "angle_from_the_leaving_atom": 122}, {"atoms": "Si2–O11", "group": "O(C)", "length_ang": 2.829, "bond_order": 0.07, "charge": -0.65, "hydrogen_bonds_accepted": 0, "angle_from_the_leaving_atom": 81}], "other_changing_bonds": [{"atoms": "O4–H19", "length_ang": 1.213, "bond_order": 0.4}, {"atoms": "O10–H19", "length_ang": 1.199, "bond_order": 0.42}]}, {"from": "intermediate 2", "to": "intermediate 7", "point": "saddle 9", "what": "Between the two ends of its descents, Si2–O11 forms.", "unstable_mode_per_cm": "65i", "that_mode_mostly_changes": ["Si2–O11"], "free_energy_at_25_C_kJ_per_mol": {"ωB97M-V": -39.5, "PBE0-D3(BJ)": -37.9, "r²SCAN-D4": -46.9, "LC-ωPBE-D3(BJ)": -39.9, "ωB97M-V in C-PCM": -26.3}, "energy_without_thermal_terms_by_ωB97M-V_kJ_per_mol": -122.4, "centre": "Si2", "centre's_charge": 1.85, "centre's_neighbours": [{"atoms": "Si2–N5", "group": "NH(Si), which leaves", "length_ang": 1.716, "bond_order": 0.75, "charge": -1.21, "hydrogen_bonds_accepted": 0}, {"atoms": "Si2–N1", "group": "NH₃", "length_ang": 1.935, "bond_order": 0.47, "charge": -0.76, "hydrogen_bonds_accepted": 0, "angle_from_the_leaving_atom": 101}, {"atoms": "Si2–N3", "group": "NH₃", "length_ang": 1.935, "bond_order": 0.47, "charge": -0.76, "hydrogen_bonds_accepted": 0, "angle_from_the_leaving_atom": 101}, {"atoms": "Si2–O4", "group": "OH", "length_ang": 1.666, "bond_order": 0.7, "charge": -0.92, "hydrogen_bonds_accepted": 1, "angle_from_the_leaving_atom": 105}, {"atoms": "Si2–F7", "group": "F", "length_ang": 1.663, "bond_order": 0.57, "charge": -0.61, "hydrogen_bonds_accepted": 0, "angle_from_the_leaving_atom": 106}, {"atoms": "Si2–O11", "group": "O(C)", "length_ang": 3.01, "bond_order": 0.05, "charge": -0.7, "hydrogen_bonds_accepted": 1, "angle_from_the_leaving_atom": 169}]}], "net_reaction": {"about": "That bond's reaction with the neutral reagent, between separate molecules in the continuum with no explicit water, each at 1 mol/L but for water, which is pure. Against eight measured equilibria, ωB97M-V's net reactions are 28 kJ/mol (109%) too favourable for the four in which HF replaces a borate's OH, and 6 (47%) off on average for the rest. Against the NBS tables (Wagman et al., J. Phys. Chem. Ref. Data 11, Suppl. 2, 1982), ωB97M-V in SMD hydrates a lone HF 14 kJ/mol (43%) too weakly, and a water 4 kJ/mol (16%) too strongly, which by itself makes the side with HF too high.", "smiles": "F + N[Si](N)(O)N[SiH3] >> N[SiH3] + N[Si](N)(O)F", "free_energy_at_25_C_kJ_per_mol": {"ωB97M-V": -82.7, "PBE0-D3(BJ)": -78.6, "r²SCAN-D4": -87.0, "LC-ωPBE-D3(BJ)": -78.6, "CCSD(T)": -80.7, "ωB97M-V in C-PCM": -83.0}, "energy_without_thermal_terms_by_ωB97M-V_kJ_per_mol": -74.8}, "other_saddles_or_held_points": {"about": "These are the structures' own B3LYP-D4 energies, with no thermal terms, above the reactants' complex. None is on the paths above.", "list": [{"between": ["intermediate 1", "an adduct"], "is_a_saddle": true, "energy_kJ_per_mol": -3.9, "changing_bonds_ang": ["N–H 1.33", "O–H 1.19"]}, {"between": ["intermediate 4", "intermediate 2"], "is_a_saddle": true, "energy_kJ_per_mol": 1.9, "changing_bonds_ang": ["Si–O 2.62"]}, {"between": ["the products' complex", "an adduct"], "is_a_saddle": false, "energy_kJ_per_mol": 9.1, "changing_bonds_ang": ["Si–N 2.97"]}, {"between": ["the products' complex", "an adduct"], "is_a_saddle": true, "energy_kJ_per_mol": 10.6, "changing_bonds_ang": ["Si–N 2.53", "O–H 1.39", "O–H 1.08"]}, {"between": ["intermediate 7", "intermediate 6"], "is_a_saddle": true, "energy_kJ_per_mol": 16.2, "changing_bonds_ang": ["Si–F 2.76"]}, {"between": ["intermediate 5", "intermediate 3"], "is_a_saddle": true, "energy_kJ_per_mol": 17.9, "changing_bonds_ang": ["O–H 1.05", "N–H 1.30", "O–H 1.22", "O–H 1.48"]}]}, "starts_in_the_search": 26518, "series": ["Si–NHSiH₃, with NH₂ or OH on the centre, in which what changes is the number of OH groups on the centre", "Si(NH₂)₂(OH)–NHSiH₃ with each etchant"], "structures_ang": {"the separate cluster": ["N -0.468 0.579 2.081", "Si -0.015 0.574 0.437", "N 1.290 1.677 0.331", "O -1.118 1.071 -0.710", "N 0.180 -1.072 -0.034", "Si -0.251 -1.839 -1.521", "H -0.494 1.441 2.620", "H -1.112 -0.114 2.453", "H 1.650 1.953 -0.581", "H 2.042 1.643 1.017", "H -1.260 2.024 -0.802", "H 0.674 -1.667 0.631", "H -1.722 -1.955 -1.709", "H 0.326 -3.207 -1.509", "H 0.279 -1.109 -2.703"], "the reactants' complex": ["N -3.026 1.786 -0.547", "Si -1.398 1.388 -0.326", "N -1.440 -0.136 0.680", "O -0.462 2.391 0.541", "N -0.685 1.051 -1.832", "Si 0.969 1.127 -2.358", "F 0.651 1.464 2.627", "C 3.576 -1.202 0.136", "C 2.358 -0.657 0.821", "O 1.219 -1.080 0.587", "O 2.589 0.318 1.661", "O -2.368 -2.215 -1.054", "O -1.650 0.502 3.514", "O 0.315 -2.733 -1.413", "H -3.312 2.395 -1.311", "H -3.663 1.865 0.245", "H -1.822 0.006 1.635", "H -1.962 -0.897 0.198", "H -0.002 2.070 1.377", "H -1.333 0.676 -2.528", "H 1.813 1.524 -1.212", "H 1.416 -0.193 -2.871", "H 1.141 2.114 -3.456", "H 0.730 -2.161 -0.726", "H 3.848 -0.502 -0.673", "H 4.424 -1.256 0.831", "H 3.365 -2.185 -0.302", "H -0.470 -0.489 0.809", "H -1.427 -2.467 -1.228", "H -2.787 -3.019 -0.713", "H -0.768 0.897 3.298", "H -2.204 1.251 3.777", "H 1.727 0.742 2.069", "H 0.636 -2.377 -2.256"], "saddle 1": ["N 1.115 0.413 -1.132", "Si -0.641 0.962 -1.342", "N -1.129 0.920 -2.964", "O -0.458 2.594 -1.093", "N -1.586 0.473 -0.003", "Si -2.343 1.497 1.168", "F -0.672 -1.339 -1.714", "C 0.386 -3.167 2.464", "C 0.431 -2.388 1.183", "O 1.190 -1.426 1.014", "O -0.416 -2.790 0.268", "O 1.337 3.130 0.879", "O 1.462 0.920 2.513", "O 1.351 -1.671 -3.372", "H 1.193 -0.289 -0.365", "H 1.743 1.192 -0.907", "H -1.514 0.085 -3.391", "H -1.438 1.779 -3.413", "H 0.175 2.864 -0.382", "H -1.841 -0.511 0.048", "H -1.363 2.292 1.948", "H -3.308 2.456 0.568", "H -3.085 0.612 2.102", "H 0.521 -1.645 -2.836", "H 1.299 -3.001 3.049", "H -0.481 -2.813 3.045", "H 0.239 -4.237 2.263", "H 1.478 -0.047 -1.980", "H 2.235 3.273 0.543", "H 1.400 2.325 1.452", "H 0.714 0.965 3.128", "H -0.453 -2.173 -0.564", "H 1.099 -1.315 -4.237", "H 1.360 0.057 2.058"], "intermediate 1": ["N 0.321 -1.464 0.548", "Si 0.808 -0.645 -0.949", "N -0.431 -1.831 -1.923", "O -0.174 0.601 -1.441", "N 2.147 -1.178 -1.904", "Si 3.795 -0.676 -1.760", "F 1.861 0.411 -0.042", "C -4.173 0.176 1.042", "C -2.949 -0.577 0.602", "O -2.922 -1.297 -0.397", "O -1.900 -0.392 1.376", "O -0.136 3.089 -0.277", "O 1.733 1.154 2.580", "O -0.838 2.128 2.193", "H -1.009 -0.868 1.016", "H 0.968 -1.337 1.327", "H -0.171 -2.822 -1.912", "H -1.369 -1.752 -1.497", "H -0.031 1.487 -1.032", "H 1.973 -1.863 -2.637", "H 4.565 -1.422 -2.790", "H 3.995 0.776 -2.008", "H 4.390 -0.986 -0.434", "H -0.524 -1.560 -2.906", "H -3.974 1.257 0.952", "H -4.380 -0.032 2.102", "H -5.039 -0.092 0.425", "H 0.128 -2.464 0.473", "H -0.407 2.812 0.635", "H 0.734 3.502 -0.165", "H 2.395 1.839 2.761", "H 1.870 0.908 1.641", "H -1.322 1.308 1.966", "H 0.064 1.811 2.434"], "saddle 2": ["N 0.034 0.780 1.287", "Si 1.404 0.329 -0.028", "N 0.529 -1.199 -0.347", "O 2.517 0.352 1.236", "N 0.999 1.724 -0.958", "Si 1.623 2.136 -2.517", "F 2.611 -0.105 -1.174", "C -3.222 0.557 -2.624", "C -2.265 0.051 -1.576", "O -2.397 0.350 -0.374", "O -1.298 -0.692 -2.018", "O -0.344 -1.359 3.340", "O -2.358 -1.864 1.449", "O 2.337 -1.723 3.081", "H -0.040 0.112 2.072", "H 0.189 1.704 1.700", "H 0.072 -1.636 0.456", "H 1.110 -1.910 -0.794", "H -0.547 -1.114 4.255", "H 0.270 2.348 -0.617", "H 3.077 2.444 -2.510", "H 1.393 1.080 -3.537", "H 0.902 3.360 -2.957", "H -0.486 -0.939 -1.222", "H -4.117 0.992 -2.163", "H -3.499 -0.255 -3.313", "H -2.707 1.331 -3.217", "H -0.893 0.792 0.833", "H 3.436 0.262 0.939", "H 0.621 -1.581 3.324", "H -2.326 -1.098 0.842", "H -1.649 -1.696 2.104", "H 2.452 -0.998 2.422", "H 2.574 -2.534 2.605"], "intermediate 2": ["N 0.328 -1.583 -2.016", "Si 1.182 -0.444 -0.681", "N 0.411 -1.549 0.604", "O 0.198 0.764 -1.207", "N 2.748 -0.845 -1.248", "Si 4.268 -0.343 -0.576", "F 1.850 0.493 0.602", "C -3.859 0.361 -0.650", "C -2.792 -0.704 -0.489", "O -2.215 -0.787 0.649", "O -2.490 -1.433 -1.468", "O -0.374 2.925 0.321", "O 0.749 0.958 3.161", "O -1.799 1.399 2.093", "H 0.671 -2.549 -2.042", "H 0.467 -1.201 -2.958", "H 0.795 -1.389 1.541", "H -0.632 -1.351 0.659", "H -0.922 2.460 1.000", "H 2.827 -1.438 -2.073", "H 4.453 1.130 -0.598", "H 4.458 -0.806 0.822", "H 5.326 -0.957 -1.418", "H 0.513 -2.551 0.409", "H -3.352 1.331 -0.788", "H -4.477 0.438 0.256", "H -4.491 0.170 -1.528", "H -0.701 -1.621 -1.864", "H 0.110 1.575 -0.646", "H 0.373 3.297 0.815", "H 1.220 0.848 2.316", "H -0.180 1.114 2.885", "H -2.060 0.582 1.578", "H -2.600 1.711 2.539"], "saddle 3": ["N 1.726 -1.952 0.587", "Si 0.345 -0.842 1.363", "N -1.398 -0.079 1.670", "O 0.678 0.317 0.209", "N 1.192 -0.274 2.755", "Si 2.064 1.207 2.887", "F -0.306 -2.274 1.914", "C -3.182 2.249 -2.138", "C -2.283 1.383 -1.275", "O -1.123 1.801 -0.990", "O -2.743 0.266 -0.881", "O 0.889 -1.875 -2.830", "O 2.387 0.224 -1.886", "O -0.996 -1.858 -0.774", "H 2.558 -1.404 0.345", "H 2.027 -2.686 1.234", "H 1.184 -0.869 3.582", "H 1.424 -2.420 -0.273", "H -0.057 0.865 -0.203", "H -1.310 0.890 1.991", "H 2.590 1.302 4.273", "H 1.208 2.395 2.627", "H 3.213 1.289 1.946", "H -1.916 -0.585 2.394", "H -3.361 1.732 -3.095", "H -4.160 2.374 -1.649", "H -2.736 3.232 -2.336", "H 0.551 -1.695 -3.720", "H -0.394 -1.835 -1.552", "H 1.453 -1.094 -2.603", "H -1.995 -0.045 0.820", "H 1.803 0.326 -1.092", "H -1.634 -1.124 -0.925", "H 2.303 1.057 -2.373"], "intermediate 3": ["N 1.603 -2.097 0.048", "Si 0.376 -1.079 1.169", "N -1.074 -0.208 2.168", "O 0.685 0.332 0.259", "N 1.594 -0.733 2.402", "Si 2.541 0.688 2.523", "F -0.101 -2.547 1.886", "C -3.106 2.254 -2.078", "C -2.157 1.370 -1.298", "O -2.161 0.123 -1.589", "O -1.400 1.875 -0.430", "O -0.154 -0.457 -3.558", "O 2.041 0.422 -2.057", "O -0.960 -1.546 -0.143", "H 2.460 -1.568 -0.136", "H 1.887 -2.968 0.506", "H 1.731 -1.432 3.129", "H 1.206 -2.352 -0.861", "H -0.090 0.910 0.034", "H -0.825 0.756 2.409", "H 3.387 0.572 3.744", "H 1.740 1.937 2.662", "H 3.461 0.908 1.372", "H -1.242 -0.696 3.052", "H -3.131 3.275 -1.676", "H -2.770 2.288 -3.128", "H -4.117 1.821 -2.073", "H 0.642 -0.136 -3.075", "H -1.606 -2.218 0.124", "H -0.889 -0.279 -2.939", "H -1.972 -0.164 1.677", "H 2.265 1.349 -2.224", "H -1.441 -0.821 -0.725", "H 1.581 0.421 -1.174"], "saddle 4": ["N 1.693 -2.368 -0.447", "Si 0.377 -1.317 0.564", "N -1.120 -0.469 1.516", "O 0.818 0.132 -0.252", "N 1.523 -0.997 1.890", "Si 2.434 0.425 2.143", "F -0.137 -2.802 1.251", "C -3.356 1.950 -2.316", "C -2.236 1.099 -1.774", "O -2.448 -0.171 -1.759", "O -1.170 1.620 -1.374", "O -1.056 2.601 1.266", "O 2.997 0.186 -1.808", "O -0.814 -1.682 -0.816", "H 2.382 -1.763 -0.909", "H 2.213 -2.995 0.171", "H 1.610 -1.716 2.605", "H 1.272 -2.946 -1.180", "H 0.099 0.642 -0.691", "H -1.065 0.561 1.510", "H 3.160 0.279 3.438", "H 1.621 1.672 2.250", "H 3.467 0.702 1.105", "H -1.112 -0.756 2.498", "H -3.115 3.017 -2.244", "H -3.535 1.682 -3.370", "H -4.283 1.735 -1.763", "H -1.085 2.390 0.310", "H -1.302 -2.508 -0.680", "H -0.111 2.655 1.474", "H -2.041 -0.714 1.143", "H 3.716 0.496 -1.238", "H -1.584 -0.885 -1.279", "H 2.187 0.242 -1.233"], "intermediate 4": ["N 1.438 -1.442 -0.891", "Si 0.375 -1.057 0.736", "N -0.784 -0.798 2.318", "O 0.325 0.626 0.363", "N 1.855 -0.874 1.727", "Si 2.717 -2.094 2.551", "F 0.384 -2.756 1.082", "C -3.784 1.998 -2.201", "C -2.674 1.223 -1.553", "O -3.023 0.044 -1.097", "O -1.520 1.652 -1.451", "O 0.590 3.401 -2.236", "O 2.389 2.070 -0.514", "O -1.098 -1.342 -0.234", "H 2.265 -0.842 -0.934", "H 1.773 -2.409 -0.909", "H 2.237 0.067 1.793", "H 0.907 -1.293 -1.753", "H -0.364 0.911 -0.271", "H -0.459 -0.002 2.873", "H 3.887 -1.466 3.230", "H 3.259 -3.169 1.669", "H 1.931 -2.796 3.608", "H -0.772 -1.614 2.936", "H -3.434 2.989 -2.513", "H -4.152 1.438 -3.076", "H -4.624 2.095 -1.497", "H -0.221 2.890 -2.047", "H -1.371 -2.270 -0.240", "H 1.272 2.972 -1.673", "H -1.761 -0.621 2.074", "H 1.667 1.480 -0.155", "H -2.209 -0.486 -0.713", "H 2.979 1.475 -1.001"], "saddle 5": ["N 3.041 -0.688 0.988", "Si 1.390 0.412 0.916", "N -0.230 1.511 0.989", "O 2.351 1.855 0.839", "N 1.361 0.327 -0.937", "Si 2.342 1.396 -1.923", "F 1.425 0.448 2.646", "C -4.314 -0.780 0.999", "C -3.324 -0.800 -0.144", "O -2.677 0.299 -0.343", "O -3.150 -1.832 -0.824", "O -0.944 0.399 -2.038", "O -0.479 -2.732 -0.969", "O 0.437 -1.050 0.968", "H 3.292 -0.901 1.957", "H 1.526 -0.645 -1.222", "H -0.177 2.316 0.358", "H -0.359 1.891 1.930", "H 2.552 2.237 1.703", "H -0.106 -2.133 -0.277", "H 3.793 1.362 -1.613", "H 1.836 2.783 -1.841", "H 2.187 0.935 -3.331", "H -1.412 -2.439 -1.036", "H -4.932 -1.686 1.008", "H -3.753 -0.715 1.946", "H -4.952 0.114 0.935", "H 0.051 0.384 -1.514", "H 0.275 -1.370 1.865", "H -0.968 -0.393 -2.600", "H -1.090 1.000 0.750", "H 2.940 -1.587 0.508", "H 3.848 -0.211 0.575", "H -1.783 0.293 -1.271"], "intermediate 5": ["N 0.521 0.983 -2.339", "Si 1.716 0.553 -0.857", "N 2.787 0.264 0.751", "O 1.236 -1.082 -0.858", "N 0.204 1.029 0.364", "Si 0.066 2.710 0.968", "F 2.129 2.215 -0.772", "C -3.762 -1.384 -0.703", "C -2.332 -0.920 -0.900", "O -1.403 -1.763 -0.689", "O -2.112 0.280 -1.231", "O 0.706 -0.807 2.609", "O -0.918 -2.830 1.748", "O 3.072 0.306 -1.889", "H -0.464 0.733 -2.144", "H 0.803 0.460 -3.172", "H 3.543 -0.393 0.540", "H 3.232 1.119 1.098", "H -0.680 0.777 -0.120", "H 0.241 0.381 1.173", "H -0.176 3.617 -0.170", "H 1.282 3.056 1.729", "H -1.104 2.745 1.879", "H 0.393 -0.471 3.462", "H -4.483 -0.669 -1.119", "H -3.946 -1.484 0.380", "H -3.910 -2.377 -1.153", "H 3.125 -0.609 -2.194", "H 0.274 -1.291 -0.795", "H 2.249 -0.146 1.528", "H -1.745 -2.932 2.242", "H 0.544 1.975 -2.594", "H -1.188 -2.492 0.857", "H 0.099 -1.554 2.375"], "saddle 6": ["N 0.572 1.011 -0.702", "Si 1.535 0.016 0.632", "N 2.530 -1.283 1.650", "O 1.993 1.326 1.552", "N 1.038 -2.064 -0.988", "Si 2.184 -2.314 -2.276", "F 2.823 0.004 -0.428", "C -4.056 1.658 -0.063", "C -2.630 1.342 0.340", "O -1.805 2.289 0.493", "O -2.315 0.117 0.477", "O -1.690 -1.104 -1.918", "O -0.226 2.461 2.713", "O 0.144 -0.601 1.305", "H 0.142 0.429 -1.427", "H 1.191 1.669 -1.184", "H 2.140 -1.383 2.592", "H 3.511 -1.007 1.756", "H 0.957 -2.838 -0.325", "H 0.084 -1.840 -1.301", "H 2.218 -1.093 -3.114", "H 1.844 -3.462 -3.165", "H 3.516 -2.585 -1.687", "H -2.009 -0.718 -1.070", "H -4.760 1.102 0.575", "H -4.211 1.309 -1.098", "H -4.268 2.733 -0.012", "H -0.742 -0.294 0.979", "H 1.254 1.759 2.042", "H 2.533 -2.219 1.235", "H -0.157 3.406 2.913", "H -0.198 1.564 -0.280", "H -0.814 2.408 1.919", "H -2.329 -1.798 -2.135"], "the products' complex": ["N 1.419 0.646 0.169", "Si 1.585 -0.260 1.853", "N 1.931 -1.292 3.463", "O 1.700 1.116 2.746", "N 1.039 -1.474 -1.889", "Si 0.463 -0.778 -3.374", "F 2.985 -0.904 1.273", "C -3.144 1.148 -1.254", "C -1.935 0.931 -0.367", "O -1.216 1.922 -0.057", "O -1.678 -0.261 -0.006", "O -2.241 -2.412 -1.557", "O 0.182 3.218 1.940", "O 0.177 -1.078 1.667", "H 1.381 -0.050 -0.608", "H 2.207 1.272 -0.018", "H 1.196 -1.150 4.163", "H 2.818 -1.037 3.909", "H 1.904 -2.013 -1.950", "H 0.359 -2.013 -1.349", "H -0.587 0.216 -3.056", "H -0.103 -1.751 -4.349", "H 1.619 -0.103 -4.013", "H -3.154 -2.689 -1.396", "H -3.979 0.506 -0.939", "H -2.870 0.854 -2.281", "H -3.454 2.201 -1.263", "H -0.494 -0.739 1.003", "H 1.250 1.934 2.414", "H 1.972 -2.300 3.279", "H 0.621 3.952 1.482", "H 0.551 1.206 0.094", "H -0.387 2.796 1.256", "H -2.114 -1.614 -0.986"], "saddle 7": ["N 0.654 1.132 -0.113", "Si 0.364 -0.603 -0.547", "N -1.397 -0.891 -0.209", "O 1.152 -1.400 0.620", "N 0.941 -1.213 -2.000", "Si 2.204 -2.391 -2.251", "F -0.837 0.843 -2.230", "C 0.351 0.845 4.852", "C 0.538 0.525 3.384", "O 0.113 1.381 2.541", "O 1.091 -0.563 3.059", "O -2.422 1.027 1.541", "O -2.816 -0.690 -2.748", "O 1.006 1.921 -3.752", "H 1.628 1.408 -0.294", "H 0.049 1.747 -0.673", "H -1.520 -1.784 0.286", "H -1.988 -0.929 -1.066", "H -1.823 -0.150 0.414", "H 0.511 -0.827 -2.840", "H 2.348 -2.545 -3.717", "H 3.491 -1.940 -1.670", "H 1.858 -3.701 -1.647", "H 1.133 -1.056 1.580", "H 0.819 1.816 5.079", "H 0.778 0.067 5.498", "H -0.726 0.947 5.062", "H 0.474 1.284 0.929", "H -2.700 1.846 1.103", "H -1.577 1.253 1.996", "H -3.657 -0.218 -2.654", "H -2.110 0.014 -2.703", "H 1.769 1.335 -3.642", "H 0.297 1.511 -3.190"], "intermediate 6": ["N 1.501 1.873 0.724", "Si -0.207 1.008 0.517", "N 0.442 -0.506 1.368", "O -0.852 2.128 1.541", "N -0.086 1.058 -1.190", "Si -1.204 0.446 -2.368", "F 3.523 0.401 -0.319", "C -3.926 -0.897 0.380", "C -2.964 0.166 0.827", "O -3.283 1.067 1.613", "O -1.765 0.056 0.316", "O 0.592 -2.586 -0.539", "O 3.260 -0.703 2.000", "O 2.539 -1.316 -1.950", "H 2.298 1.362 0.267", "H 1.752 1.995 1.711", "H 1.420 -0.473 1.724", "H -0.158 -0.768 2.159", "H -1.807 1.965 1.733", "H 0.748 1.484 -1.593", "H -0.648 0.828 -3.693", "H -2.558 1.040 -2.249", "H -1.344 -1.032 -2.344", "H 0.417 -1.318 0.702", "H -3.540 -1.882 0.687", "H -3.985 -0.898 -0.719", "H -4.921 -0.734 0.811", "H 2.923 -0.621 -1.333", "H -0.208 -2.598 -1.087", "H 2.160 -0.818 -2.689", "H 3.653 -0.112 2.658", "H 3.470 -0.288 1.114", "H 1.280 -2.144 -1.105", "H 1.476 2.817 0.326"], "intermediate 7": ["N -0.730 1.233 -1.216", "Si 0.695 1.118 0.099", "N 1.867 1.047 1.681", "O 0.994 -0.537 -0.279", "N 1.971 1.655 -1.015", "Si 3.137 0.703 -1.826", "F 0.333 2.720 0.558", "C -2.206 -0.303 2.850", "C -1.046 -0.430 1.897", "O -0.490 -1.532 1.702", "O -0.681 0.672 1.331", "O -1.873 -2.753 -0.545", "O -0.004 -1.874 -2.384", "O -3.221 -0.338 -0.731", "H -1.587 0.704 -0.976", "H -1.014 2.203 -1.371", "H 2.740 1.548 1.497", "H 1.443 1.476 2.508", "H 0.600 -1.140 0.389", "H 2.080 2.662 -1.115", "H 2.576 -0.223 -2.850", "H 3.974 -0.139 -0.924", "H 4.064 1.625 -2.543", "H -3.579 -0.144 0.147", "H -3.019 0.270 2.380", "H -1.874 0.265 3.734", "H -2.567 -1.289 3.166", "H -1.215 -2.550 -1.252", "H -1.399 -2.539 0.281", "H 0.661 -2.503 -2.700", "H 2.127 0.090 1.939", "H 0.452 -1.344 -1.675", "H -0.404 0.876 -2.117", "H -2.807 -1.231 -0.641"], "saddle 8": ["N 1.715 2.003 0.672", "Si 0.134 1.118 0.420", "N 0.535 -0.437 1.294", "O -0.984 1.947 1.159", "N 0.101 0.883 -1.256", "Si -1.209 0.599 -2.367", "F 3.679 0.525 -0.168", "C -4.442 -0.926 0.665", "C -3.146 -0.158 0.732", "O -3.206 1.021 1.268", "O -2.090 -0.624 0.267", "O 0.711 -2.495 -0.614", "O 3.260 -0.717 2.085", "O 2.814 -1.261 -1.839", "H 2.560 1.455 0.290", "H 1.906 2.190 1.665", "H 1.491 -0.477 1.723", "H -0.144 -0.633 2.038", "H -2.114 1.513 1.228", "H 1.024 0.781 -1.686", "H -0.794 1.168 -3.675", "H -2.427 1.294 -1.898", "H -1.501 -0.839 -2.583", "H 0.499 -1.247 0.625", "H -4.258 -1.991 0.473", "H -5.042 -0.516 -0.165", "H -5.022 -0.796 1.590", "H 3.148 -0.548 -1.224", "H -0.055 -2.462 -1.207", "H 2.561 -0.799 -2.652", "H 3.595 -0.163 2.806", "H 3.546 -0.260 1.248", "H 1.448 -2.064 -1.121", "H 1.706 2.918 0.205"], "saddle 9": ["N -0.554 1.331 -1.429", "Si 0.947 1.290 -0.208", "N 1.871 1.252 1.492", "O 0.870 -0.374 -0.194", "N 2.235 1.672 -1.276", "Si 3.358 0.590 -2.016", "F 0.346 2.742 0.335", "C -2.435 -0.894 3.047", "C -1.212 -0.522 2.233", "O -0.561 -1.476 1.681", "O -0.903 0.687 2.088", "O -2.057 -2.490 -0.437", "O 0.009 -1.962 -2.240", "O -3.062 0.095 -0.579", "H -1.437 0.963 -1.021", "H -0.755 2.272 -1.781", "H 2.316 2.142 1.733", "H 1.169 1.045 2.215", "H 0.376 -0.830 0.562", "H 2.340 2.656 -1.525", "H 2.719 -0.336 -2.988", "H 4.054 -0.253 -1.008", "H 4.365 1.407 -2.738", "H -3.334 0.320 0.324", "H -3.269 -1.070 2.345", "H -2.725 -0.085 3.731", "H -2.269 -1.826 3.606", "H -1.380 -2.421 -1.148", "H -1.549 -2.282 0.379", "H 0.649 -2.671 -2.400", "H 2.588 0.522 1.534", "H 0.422 -1.390 -1.546", "H -0.362 0.742 -2.245", "H -2.770 -0.848 -0.524"]}, "run_times": ["search by a learned potential (OrbMol-v2) plus a model of solvation, 3 runs (34 atoms): 842 to 960 s each on 32 vCPUs (AMD EPYC, Intel Xeon).", "convergence of saddles, with the descents to their ends, by B3LYP-D4 in C-PCM water, in PySCF, 31 runs (34 atoms): 105 to 2,091 s each on 16 vCPUs (AMD EPYC, Intel Xeon).", "relaxation of the lowest candidates by B3LYP-D4 in C-PCM water, in PySCF, 14 runs (34 atoms): 67 to 950 s each on 16 vCPUs (AMD EPYC, Intel Xeon).", "vibrations by B3LYP-D4 in C-PCM water, in PySCF, 20 runs (34 atoms): 713 to 1,879 s each on 32 vCPUs (AMD EPYC, Intel Xeon).", "def2-TZVPD single points in PySCF, in four functionals in SMD water, and in ωB97M-V also in C-PCM and a vacuum, 29 runs (34 atoms): 684 to 1,259 s each on 8 vCPUs (AMD EPYC, Intel Xeon).", "search by a learned potential (OrbMol-v2) plus a model of solvation, 3 runs (15 to 19 atoms): 139 to 799 s each on 16 vCPUs (AMD EPYC).", "relaxation of the lowest candidates by B3LYP-D4 in C-PCM water, in PySCF, 6 runs (2 to 19 atoms): 12 to 205 s each on 4 vCPUs (AMD EPYC, Intel Xeon).", "vibrations by B3LYP-D4 in C-PCM water, in PySCF, 3 runs (15 to 19 atoms): 123 to 224 s each on 16 vCPUs (AMD EPYC).", "def2-TZVPD single points in PySCF, in four functionals in SMD water, and in ωB97M-V also in C-PCM and a vacuum, 6 runs (2 to 19 atoms): 11 to 358 s each on 4 vCPUs (AMD EPYC).", "search by a learned potential (OrbMol-v2) plus a model of solvation, 3 runs (2 to 10 atoms): 11 to 41 s each on 4 vCPUs (AMD EPYC).", "vibrations by B3LYP-D4 in C-PCM water, in PySCF, 3 runs (2 to 10 atoms): 7 to 106 s each on 4 vCPUs (AMD EPYC)."]}